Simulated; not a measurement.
{"formula": "Sr5Ge4", "space_group": "Pnma", "property": "relaxed structure and formation energy", "method": {"name": "r²SCAN", "program": "dft", "known_error": "On alloys and other crystals with few anions or none in our tests, it missed measured formation enthalpies by 0.05 eV per atom and volumes by 1.5% on average. Its competing phases and elements may have used any of our builds. Put on one zero, their energies agreed within 0.13 meV per atom in nine of ten, but about one magnetic run in fifty ended in another state."}, "notes": ["A learned potential took the relaxation's first steps, and DFT finished it. No distortion of lower symmetry was looked for, except any that an order of spins or orbitals brings, so the crystal may be unstable against one.", "The hull is built from a list of measured and predicted phases of these elements, in the same method. Most of those were relaxed by a learned potential and then loosely by DFT, which in a few left the potential's cell as it was.", "The states at the Fermi level are averaged over about 0.1 eV.", "A label such as Sr1 counts that element's sites, in the structure's order.", "The formation energy is relative to fcc Sr (ferromagnetic in r²SCAN, unlike the real metal; the moments lower that metal by about 8 meV per Sr atom) and diamond Ge.", "Our list of phases has no other structure of this formula, so none was compared."], "caution": "Some of these results are doubtful; see the notes after them.", "structure": {"cell": {"a": 8.136, "b": 16.648, "c": 8.328}, "sites": [["Sr", "4c", 0.1269, 0.25, 0.0103], ["Sr", "8d", 0.0521, 0.6012, 0.6831], ["Sr", "8d", 0.1993, 0.6199, 0.1764], ["Ge", "4c", 0.0108, 0.25, 0.5973], ["Ge", "4c", 0.2296, 0.25, 0.3828], ["Ge", "8d", 0.127, 0.0406, 0.9778]], "relaxed_in": "r²SCAN", "before_relaxation": {"source": "a guess, made by putting other elements into another crystal's structure, and relaxing or resizing it with learned potentials", "space_group": "Pnma", "cell": {"a": 8.101, "b": 16.513, "c": 8.439}, "sites": [["Sr", "4c", 0.1277, 0.25, 0.0113], ["Sr", "8d", 0.0552, 0.6012, 0.6902], ["Sr", "8d", 0.1984, 0.6201, 0.1781], ["Ge", "4c", 0.0098, 0.25, 0.5943], ["Ge", "4c", 0.2277, 0.25, 0.3841], ["Ge", "8d", 0.1277, 0.0415, 0.9763]]}}, "values": {"formation_energy_eV_per_atom": -0.664, "energy_above_hull_meV_per_atom": 34, "cohesive_energy_eV_per_atom": 3.38, "band_gap_eV": 0.0, "states_at_fermi_level_per_eV_per_atom": 0.51, "unenhanced_sommerfeld_coefficient_mJ_per_K2_per_mol_of_atoms": 1.19, "density_g_per_cm3": 4.29, "volume_Å3_per_atom": 31.33, "magnetic_order": "ferromagnetic", "kind_of_order_is_decided_in_this_method": false, "net_moment_μB_per_formula_unit": 1.6, "dimensions_of_bonding": 3, "is_polar": false, "nearest_neighbours_Å": {"Ge–Ge": 2.5, "Sr–Ge": 3.17}, "neighbours": {"Sr1": "6 Ge at 3.21 to 3.57 Å and 8 Sr at 3.76 to 3.88 Å", "Sr2": "6 Ge at 3.28 to 3.47 Å and 9 Sr at 3.84 to 4.40 Å", "Sr3": "6 Ge at 3.17 to 3.34 Å and 10 Sr at 3.76 to 4.40 Å", "Ge1": "1 Ge at 2.52 Å and 8 Sr at 3.25 to 3.57 Å", "Ge2": "1 Ge at 2.52 Å and 8 Sr at 3.21 to 3.47 Å", "Ge3": "1 Ge at 2.50 Å and 7 Sr at 3.17 to 3.50 Å"}, "lowest_mixture_of_other_formulas": [{"formula": "SrGe", "space_group": "Cmcm", "share_of_atoms": 0.667, "formation_energy_eV_per_atom": -0.721, "structure_is_from": "the Materials Project"}, {"formula": "Sr2Ge", "space_group": "Pnma", "share_of_atoms": 0.333, "formation_energy_eV_per_atom": -0.649, "structure_is_from": "the Materials Project"}], "energy_above_that_mixture_meV_per_atom": 34}, "notes_on_the_results": {"notes": ["The relaxed crystal is itself among the listed phases, one built by analogy with a form of Sr₅Pb₄.", "The magnetic order is undecided, since the lowest states are too close to rank with confidence. DFT often gives a metal weak moments that the real one lacks, so this one's may not be real."]}, "run_times": {"relaxation_and_ground_state": ["The learned potential PET-MAD, first guess at the structure, which DFT may not use (36 atoms): 12 s on 4 vCPUs (Intel Xeon).", "r²SCAN single point, 16 runs: from 22 s (36 atoms, 36 k-points, light settings) to 4.6 min (36 atoms, 72 k-points, spin-polarised) on 16 vCPUs (Intel Xeon), summing to 22 min.", "r²SCAN relaxation, 2 runs (36 atoms, 48 k-points, 6 steps): 1.8 min and 4.2 min (spin-polarised) on 16 vCPUs (Intel Xeon).", "r²SCAN single point with band energies, 3 runs (36 atoms, 72 k-points, spin-polarised): from 1.9 min (bands at 29 k-points) to 5.0 min (bands at 72 k-points) on 16 vCPUs (Intel Xeon), summing to 11 min.", "Together these used 10 vCPU-hours."]}}